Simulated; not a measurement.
{"formula": "Y5PtCu4", "space_group": "P4/mmm", "property": "plasma frequency and Fermi velocity", "method": {"name": "r²SCAN", "program": "The DFT code and BoltzTraP2 26.3.1", "known_error": "In our tests on 28 metals, its plasma frequencies missed the measured ones by 13% in the median and were mostly too high, most of all in the magnets Fe and FeSn, at 1.7 and 2.6 times the measured."}, "notes": ["BoltzTraP2 interpolated the bands from 675 irreducible k-points. The sums over the Fermi surface are at 300 K, without spin–orbit coupling. The plasma frequency is Drude's, unscreened. All electrons are taken to have one mean free path λ, which isn't calculated. Correlations that make electrons heavier are left out."], "structure": {"cell": {"a": 3.471, "c": 17.333}, "sites": [["Y", "1a", 0, 0, 0], ["Y", "2g", 0, 0, 0.2001], ["Y", "2g", 0, 0, 0.4007], ["Pt", "1d", 0.5, 0.5, 0.5], ["Cu", "2h", 0.5, 0.5, 0.0992], ["Cu", "2h", 0.5, 0.5, 0.2988]], "relaxed_in": "r²SCAN", "starting_structure": "a calculated one from the Alexandria database"}, "values": {"plasma_frequency_eV": 4.76, "rms_fermi_velocity_1e5_m_per_s": 5.64, "resistivity_times_mean_free_path_1e-16_ohm_m2": 12.6, "lowest_plasma_frequency_eV": 3.92, "highest_plasma_frequency_eV": 5.13, "resistivity_times_mean_free_path_along_best_axis_1e-16_ohm_m2": 10.8, "resistivity_times_mean_free_path_along_worst_axis_1e-16_ohm_m2": 18.6}, "ground_state": {"method": "r²SCAN", "program": "dft", "energy_above_hull_meV_per_atom": 46, "magnetic_order": "none"}, "notes_on_the_results": {"notes": ["The plasma frequency is 5.13 eV in the ab plane and 3.92 along c, with a root mean square of 4.76. On their own k-mesh, these sums have 0.57 states per eV and atom at the Fermi level.", "The resistivity times λ is 10.8 × 10⁻¹⁶ Ω m² in the ab plane and 18.6 along c, with a harmonic mean of 12.6."]}, "run_times": {"this_property": ["r²SCAN single point with band energies (10 atoms, 256 k-points, bands at 56 k-points): 25 s on 4 vCPUs (AMD EPYC).", "r²SCAN single point with band energies, 6 runs (10 atoms, 256 k-points): from 11 s (bands at 120 k-points) to 22 s (bands at 675 k-points) on 16 vCPUs (AMD EPYC), summing to 97 s.", "BoltzTraP2, band interpolation and Boltzmann transport, 4 runs (10 atoms): from 9 s (9 bands, 266 irreducible k-points) to 16 s (10 bands, 120 irreducible k-points) on 4 vCPUs (Intel Xeon), summing to 50 s.", "Together these used 31 vCPU-minutes."]}}